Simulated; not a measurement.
{"formula": "Rb4Y3HfS8", "space_group": "R-3m", "property": "relaxed structure and formation energy", "method": {"name": "r²SCAN+rVV10", "program": "dft"}, "notes": ["A learned potential took the relaxation's first steps, and DFT finished it. No distortion of lower symmetry was looked for, except any that an order of spins or orbitals brings, so the crystal may be unstable against one.", "The values with spin–orbit coupling rest on a further run, with no atom moved. All the others leave it out.", "The hull is built from a list of measured and predicted phases of these elements, in the same method. Most of those were relaxed by a learned potential and then loosely by DFT, which in a few left the potential's cell as it was.", "In our tests the cohesive energies of 22 transition metals missed by 0.4 eV per atom on average, and a compound carries its elements' errors in proportion.", "The states at the Fermi level are averaged over about 0.1 eV.", "A label such as Rb1 counts that element's sites, in the structure's order.", "Our list of phases has no other structure of this formula, so none was compared."], "values": {"formation_energy_eV_per_atom": -2.035, "energy_above_hull_meV_per_atom": 35, "cohesive_energy_eV_per_atom": 5.01, "band_gap_eV": 0.0, "states_at_fermi_level_per_eV_per_atom": 0.3, "unenhanced_sommerfeld_coefficient_mJ_per_K2_per_mol_of_atoms": 0.71, "density_g_per_cm3": 4.19, "volume_Å3_per_atom": 25.85, "magnetic_order": "none", "formation_energy_with_spin_orbit_eV_per_atom": -2.035, "band_gap_with_spin_orbit_eV": 0.0, "states_at_fermi_level_with_spin_orbit_per_eV_per_atom": 0.3, "dimensions_of_bonding": 3, "is_polar": false, "nearest_neighbours_Å": {"Hf–S": 2.62, "Y–S": 2.74, "Rb–S": 3.24}, "neighbours": {"Rb1": "6 S at 3.36 Å [RbS₆ octahedron, angles 76 to 104°]", "Rb2": "6 S (4 at 3.24 and 2 at 3.25 Å)", "Y": "6 S (2 at 2.74 and 4 at 2.76 Å) [YS₆ octahedron, angles 82 to 98°]", "Hf": "6 S at 2.62 Å [HfS₆ octahedron]", "S1": "3 Y at 2.74 Å and 3 Rb at 3.25 Å", "S2": "1 Hf at 2.62 Å, 2 Y at 2.76 Å and 3 Rb (2 at 3.24 and 1 at 3.36 Å)"}, "shortest_distances_of_other_pairs_Å": {"Rb–Rb": 3.96, "Y–Y": 3.96, "Y–Hf": 3.96}, "lowest_mixture_of_other_formulas": [{"formula": "RbYS2", "space_group": "R-3m", "share_of_atoms": 0.75, "formation_energy_eV_per_atom": -2.182, "structure_is_from": "the Materials Project"}, {"formula": "Rb2HfS3", "space_group": "Pnma", "share_of_atoms": 0.188, "formation_energy_eV_per_atom": -1.735, "structure_is_from": "Alexandria"}, {"formula": "HfS", "space_group": "P-6m2", "share_of_atoms": 0.062, "formation_energy_eV_per_atom": -1.741, "structure_is_from": "the Materials Project"}], "energy_above_that_mixture_meV_per_atom": 35}, "structure": {"cell": {"a": 7.919, "c": 22.848}, "sites": [["Rb", "3a", 0, 0, 0], ["Rb", "9e", 0.5, 0, 0], ["Y", "9d", 0.5, 0, 0.5], ["Hf", "3b", 0, 0, 0.5], ["S", "6c", 0, 0, 0.2324], ["S", "18h", 0.1584, 0.8416, 0.5638]], "relaxed_in": "r²SCAN+rVV10", "before_relaxation": {"source": "a calculated one from the Alexandria database", "space_group": "R-3m", "cell": {"a": 7.996, "c": 23.073}, "sites": [["Rb", "3a", 0, 0, 0], ["Rb", "9e", 0.5, 0, 0], ["Y", "9d", 0.5, 0, 0.5], ["Hf", "3b", 0, 0, 0.5], ["S", "6c", 0, 0, 0.2319], ["S", "18h", 0.1581, 0.8419, 0.5632]]}}, "notes_on_the_results": {"notes": ["Through its 6 S, Y shares edges with 4 Y and 2 Hf. Through its 6 S, Hf shares edges with 6 Y. That count leaves out Rb.", "The formation energy is relative to bcc Rb, hcp Y (ferromagnetic in r²SCAN+rVV10, unlike the real metal; the moments lower that metal by about 40 meV per Y atom), hcp Hf and orthorhombic S₈.", "No lower state came from starting with parallel spins. The relaxation ended with a net 0.22 μB in its cell of 16 atoms, which counts as only a trace, so the final run had no spin.", "Its Fermi level lies about 0.4 eV above a gap of about 2.3 eV, with 1 electron between them for every 16 atoms."], "on_the_method": {"known_error": "On compounds with a large volume per atom in our tests, it missed measured formation enthalpies by 0.06 eV per atom and volumes by 1.7% on average. Its competing phases and elements may have used any of our builds. Put on one zero, their energies agreed within 0.13 meV per atom in nine of ten, but about one magnetic run in fifty ended in another state."}}, "run_times": {"relaxation_and_ground_state": ["The learned potential PET-MAD, first guess at the structure, which DFT may not use (16 atoms): 9 s on 4 vCPUs (AMD EPYC).", "r²SCAN+rVV10 single point, 2 runs (16 atoms): 24 s (108 k-points, light settings) and 29 s (25 k-points, spin-polarised) on 4 vCPUs (Intel Xeon).", "r²SCAN+rVV10 single point, 3 runs (16 atoms): from 8 s (108 k-points, spin-polarised, light settings) to 21 s (675 k-points) on 16 vCPUs (Intel Xeon), summing to 46 s.", "r²SCAN+rVV10 relaxation (16 atoms, 108 k-points, spin-polarised, 6 steps): 38 s on 16 vCPUs (Intel Xeon).", "r²SCAN+rVV10 single point with band energies (16 atoms, 100 k-points, bands at 90 k-points): 17 s on 16 vCPUs (Intel Xeon).", "r²SCAN+rVV10 single point with density of states (16 atoms, 4×4×4 k-mesh, 8×8×8 k-mesh for the density of states): 9 s on 16 vCPUs (Intel Xeon).", "r²SCAN+rVV10+SOC single point with density of states (16 atoms, 4×4×4 k-mesh, 8×8×8 k-mesh for the density of states): 46 s on 16 vCPUs (Intel Xeon).", "Together these used 46 vCPU-minutes."]}}